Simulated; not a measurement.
{"formula": "C16H15FO4", "space_group": "P-1", "property": "effective masses", "method": {"name": "r²SCAN+rVV10 without spin–orbit coupling or phonons, as the bare bands' conductivity masses, averaged over each edge's carriers at 300 K", "program": "The DFT code and BoltzTraP2 26.3.1"}, "notes": ["A carrier's mass is the harmonic mean over directions.", "The distance to the next band is the least at one k-point, among the states within 0.1 eV of the edge.", "A density-of-states mass gives the effective density of states at 300 K, and can lie under the conductivity mass where a band isn't parabolic.", "Values are capped at 50 mₑ. A heavier mass is only rough, and the interpolation's noise can make it far too light.", "Coordinates of k are in the reciprocal axes of the conventional cell.", "The remaining notes are on the crystal's structure and ground state.", "In a crystal of molecules, the gap in r²SCAN+rVV10 was typically 35 to 45% narrower than by G₀W₀ in our tests."], "structure": {"cell": {"a": 5.535, "b": 10.033, "c": 11.699, "alpha": 101.52, "beta": 89.64, "gamma": 90.93}, "sites": [["C", "2i", 0.0061, 0.2643, 0.048], ["C", "2i", 0.0229, 0.7996, 0.3139], ["C", "2i", 0.0118, 0.1795, 0.1302], ["C", "2i", 0.0422, 0.6461, 0.2717], ["C", "2i", 0.0345, 0.4301, 0.6331], ["C", "2i", 0.1737, 0.9241, 0.8734], ["C", "2i", 0.1833, 0.3632, 0.0477], ["C", "2i", 0.2059, 0.1931, 0.2087], ["C", "2i", 0.2119, 0.9286, 0.6601], ["C", "2i", 0.2296, 0.1611, 0.6419], ["C", "2i", 0.2494, 0.9842, 0.7851], ["C", "2i", 0.2901, 0.3915, 0.5906], ["C", "2i", 0.3134, 0.2378, 0.5499], ["C", "2i", 0.3697, 0.373, 0.1273], ["C", "2i", 0.3865, 0.2897, 0.2081], ["C", "2i", 0.4075, 0.1062, 0.8131], ["H", "2i", 0.075, 0.8532, 0.2446], ["H", "2i", 0.0907, 0.5963, 0.4404], ["H", "2i", 0.0247, 0.5401, 0.6653], ["H", "2i", 0.0728, 0.3865, 0.8048], ["H", "2i", 0.1411, 0.7473, 0.0142], ["H", "2i", 0.1445, 0.8341, 0.3875], ["H", "2i", 0.1828, 0.4306, 0.9863], ["H", "2i", 0.2282, 0.6237, 0.2437], ["H", "2i", 0.219, 0.1242, 0.2688], ["H", "2i", 0.1969, 0.2033, 0.4744], ["H", "2i", 0.2577, 0.9618, 0.9578], ["H", "2i", 0.339, 0.4403, 0.518], ["H", "2i", 0.4196, 0.4279, 0.6606], ["H", "2i", 0.4988, 0.2095, 0.525], ["H", "2i", 0.5392, 0.2993, 0.2669], ["O", "2i", 0.1865, 0.8088, 0.6173], ["O", "2i", 0.2365, 0.0185, 0.5889], ["O", "2i", 0.4054, 0.1886, 0.735], ["O", "2i", 0.4616, 0.8658, 0.1026], ["F", "2i", 0.4551, 0.533, 0.8747]], "relaxed_in": "r²SCAN+rVV10", "starting_structure": "a measured one from the Crystallography Open Database"}, "values": {"electron_mass_mₑ": 10, "electron_masses_by_direction_mₑ": {"along a": 3.6, "along c": "over 50", "normal to the ac plane": "over 50"}, "electron_density_of_states_mass_mₑ": 7.8, "effective_density_of_conduction_states_at_300_K_per_cm3": 5.5e+20, "conduction_bottom_at": "zone-boundary point k = (0.5, 0, 0.5)", "distance_to_the_next_conduction_band_eV": 0.1, "hole_mass_mₑ": "over 50", "hole_masses_by_direction_mₑ": {"at 18° from the normal to the bc plane": 42, "at 18° from c": "over 50", "at 2° from the normal to the ac plane": "over 50"}, "hole_density_of_states_mass_mₑ": 16, "effective_density_of_valence_states_at_300_K_per_cm3": 1.6e+21, "valence_top_at": "zone-boundary point k = (0.5, 0, 0)", "distance_to_the_next_valence_band_eV": 0.22}, "ground_state": {"method": "r²SCAN+rVV10", "program": "dft", "energy_above_hull_meV_per_atom": 205, "magnetic_order": "none"}, "notes_on_the_results": {"notes": ["The conduction band comes within 0.02 eV of its bottom at the zone-boundary point k = (0.5, −0.5, 0.5) too.", "Electrons, whose edge lies at the zone-boundary point k = (0.5, 0, 0.5): 3.61 mₑ along a, 58 along c and 1200 normal to the ac plane, with a harmonic mean of 10.2. Their band comes within 0.02 eV of that edge at the zone-boundary point k = (0.5, −0.5, 0.5), where the gap counts as direct. Their density-of-states mass, with all bands and valleys, is 7.84 mₑ. At the edge's own wavevector, the next band lies 0.17 eV higher. Among the states within 0.1 eV of the edge, that vertical distance falls to about 0.10 eV.", "The valence band comes within 0.02 eV of its top at the zone-boundary point k = (0.5, −0.5, 0.5) too.", "Holes, whose edge lies at the zone-boundary point k = (0.5, 0, 0): 42.2 mₑ at 18° from the normal to the bc plane, 110 at 18° from c and 730 at 2° from the normal to the ac plane, with a harmonic mean of 88. Their band comes within 0.02 eV of that edge at the zone-boundary point k = (0.5, −0.5, 0.5), where the gap counts as direct. Their density-of-states mass, with all bands and valleys, is 16.1 mₑ. At the edge's own wavevector, the next band lies 0.26 eV lower. Among the states within 0.1 eV of the edge, that vertical distance falls to about 0.22 eV.", "The remaining notes are on the crystal's structure and ground state.", "Its volume ends 7% smaller than in the measured structure from which it began. The calculation leaves out thermal and zero-point expansion."], "on_the_method": {"known_error": "We have no test on crystals of molecules or on bands as narrow as its electrons' and holes', whose masses depend strongly on the functional, and whose real carriers often hop as small polarons."}}, "run_times": {"this_property": ["r²SCAN+rVV10 single point with band energies, 4 runs (72 atoms, 16 k-points): from 33 s (bands at 43 k-points) to 2.1 min (bands at 320 k-points) on 16 vCPUs (Intel Xeon), summing to 5.1 min.", "BoltzTraP2, band interpolation and Boltzmann transport (72 atoms, 4 bands, 140 irreducible k-points): 2 s on 4 vCPUs (AMD EPYC).", "Together these used 81 vCPU-minutes."]}}